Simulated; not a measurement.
{"material": "amorphous SiO₂/largely crystalline HfO₂ with an oxide layer of 50% Rb and 50% Tb", "family": "dipole layers between amorphous silica and largely crystalline hafnia", "design": {"dopant": "Rb", "codopant": "Tb", "share": 50}, "added_cations_1e14_per_cm2": {"Rb": 3.63, "Tb": 3.63}, "method": "Learned potentials made this structure. NEP89 quenched the two films, and PET-MAD relaxed them, and then, with every mass set to 25 u, melted the middle of the stack at 5000 K, held it at 3200 K for 4.5 ps, cooled it to 1400 K in 9 ps and then to 100 K, and relaxed it. r²SCAN in our DFT code at 500 eV (PAW, Γ point, dipole correction) then relaxed it for up to 12 steps, towards 0.12 eV/Å. Atoms tagged 0 stayed where the potentials put them, and those tagged 2 moved as one body. The undoped stacks' and crystalline oxides' values were calculated beforehand in our DFT code, with the same PAW files. A threshold shift is the vacuum step of a blank, which is the same stack with a layer of HfO₂, less this stack's. The learned potential is poor for open 4f shells, so it melted Y in place of Tb, and only the DFT relaxation tells the two apart. There Tb is trivalent, with its 4f electrons held in the core, so their levels are left out of the gap.", "check_against_measurements": "This method missed its check: for six elements, differences between mean shifts were 0.32 V off, where 0.25 was allowed and predicting no change gives 0.44. That supports a large change's direction, and not its size. The other quantities are unchecked. No measured shift was compared for Rb. No measured shift was compared for Tb.", "limits": "There is no silicon channel, gate metal or fixed charge, and the layer was put at the interface by hand. The potentials have no explicit long-range electrostatics. PET-MAD's energies favour large dipoles more than r²SCAN's do, so it probably exaggerates differences between layers. The slab's free faces can set its gap. The melt's height is fixed by an assumed volume for each oxide, which the added thickness mostly repeats.", "note": "This is one small glass. Its step scatters from glass to glass by 0.6 to 1.2 V, depending on the layer, so only the mean of many is a prediction. A state's shares are as our DFT code divides it among the atoms, and another division would give other shares.", "caution": "Some of these results are doubtful; see the notes after them.", "zero_of_the_shifts": "The blank only adds HfO₂ to HfO₂, which should shift nothing, yet its vacuum step lies 0.26 ± 0.05 V from that of the stack with no layer, for an unknown cause. So the zero of these shifts is unsure by about that much, and those from the blank were mostly more negative than the measured ones.", "threshold_shift_of_all_cells_V": {"mean": -1.155, "standard_error": 0.095, "cells": 125, "mean_from_the_stack_with_no_layer": -0.887}, "r2SCAN": {"vacuum_step_hafnia_less_silica_eV": -1.275, "slab_gap_eV": 3.596, "highest_filled_state_shares": {"O": 0.93, "Si": 0.03, "Hf": 0.0, "Rb": 0.03, "Tb": 0.0}, "lowest_empty_state_shares": {"O": 0.41, "Si": 0.0, "Hf": 0.58, "Rb": 0.0, "Tb": 0.01}, "threshold_shift_V": 0.259, "largest_force_left_eV_per_angstrom": 0.233, "dopants": {"Rb": {"effective_coordination_number": 6.18, "oxygen_bond_angstrom": 2.979, "share_of_its_oxygens_on_Si": 0.69, "share_of_its_oxygens_on_Hf": 0.38}, "Tb": {"effective_coordination_number": 5.52, "oxygen_bond_angstrom": 2.275, "share_of_its_oxygens_on_Si": 0.4, "share_of_its_oxygens_on_Hf": 0.7}}, "Si_O_Si_bridges": 43, "oxygens_on_one_Si": 10, "O_O_bonds": 0}, "structure_from_the_learned_potentials": {"cell_angstrom": [10.5, 10.5, 29.0], "elements": "O Si O O O Si Si Si Si O O Si O O O O Si O O O O O O Si O Si O O O O O Si O O O O Si O O Si O O Si O Si Si O O O Si Si Si Si O Si Si O Si O O O Si Si O O O O O O O O O O Hf O O O Hf Hf Hf O O O Hf O O O O Hf Hf Hf Hf O Hf Hf O O O O O Hf Hf O O O Hf Hf Hf O O O O O O O Hf O O O O O O O Hf O O Hf Hf Hf O O Hf O O O O Hf O O O O O O Hf O O O Rb Rb Tb Tb O Tb O O O Rb Rb Tb O", "tags": "1001110111111100000110001101011101111010101110000101000111010000011100012222111221212111111121221122212122212222111211122112121221112211221122121111111111111111", "positions_angstrom": [[5.06, 9.617, 11.761], [4.524, 10.298, 5.675], [1.972, 4.996, 6.221], [3.442, 10.477, 9.794], [4.497, 3.132, 10.188], [3.592, 10.246, 11.459], [3.104, 3.962, 6.791], [9.665, 3.935, 12.536], [6.009, 8.777, 10.781], [0.636, 7.92, 10.604], [8.448, 4.871, 13.033], [1.811, 7.629, 14.792], [2.318, 6.316, 12.085], [9.596, 3.929, 10.868], [4.598, 0.019, 7.313], [3.506, 0.895, 5.012], [0.924, 6.164, 6.686], [7.426, 4.479, 6.068], [9.435, 8.549, 8.385], [9.561, 2.493, 13.204], [9.203, 0.267, 12.043], [1.912, 10.171, 6.617], [0.801, 6.593, 8.255], [9.848, 1.529, 6.019], [1.962, 5.996, 14.663], [6.975, 4.79, 13.791], [3.828, 8.836, 5.451], [2.543, 9.078, 11.799], [4.62, 3.964, 6.124], [3.525, 1.153, 12.199], [3.134, 3.932, 13.502], [10.314, 7.43, 9.275], [3.237, 8.404, 7.97], [6.944, 1.502, 11.176], [5.795, 4.96, 12.54], [4.795, 5.707, 10.079], [1.59, 7.792, 11.953], [7.57, 10.186, 7.268], [6.556, 3.234, 14.1], [2.565, 8.672, 6.495], [0.611, 4.542, 12.874], [9.697, 3.078, 6.426], [9.115, 0.943, 13.54], [7.49, 9.361, 10.833], [5.994, 5.776, 11.15], [2.15, 1.126, 5.895], [9.974, 0.565, 7.332], [9.91, 5.659, 6.302], [6.497, 2.114, 6.655], [4.684, 4.349, 9.186], [7.138, 0.727, 6.085], [8.054, 0.397, 10.915], [8.919, 4.444, 6.774], [8.658, 4.427, 8.392], [4.135, 9.626, 8.598], [8.704, 4.912, 9.915], [5.404, 8.849, 9.282], [2.079, 5.131, 13.272], [6.092, 4.233, 8.27], [0.87, 7.977, 13.436], [2.488, 2.455, 6.791], [8.942, 10.105, 8.15], [6.124, 3.7, 6.727], [1.508, 7.546, 6.012], [8.492, 1.073, 5.24], [7.23, 4.98, 10.51], [8.835, 0.491, 9.493], [9.23, 6.434, 9.927], [3.309, 4.565, 8.256], [6.03, 0.002, 5.139], [0.724, 1.404, 5.162], [6.246, 7.323, 11.446], [3.459, 2.8, 22.17], [5.209, 3.917, 22.452], [10.462, 5.327, 21.97], [5.202, 5.288, 23.92], [5.49, 6.647, 19.717], [6.813, 0.321, 19.715], [7.043, 5.37, 19.881], [6.962, 1.334, 23.561], [6.96, 0.078, 21.979], [8.718, 0.913, 19.924], [1.708, 0.038, 23.933], [3.601, 5.555, 19.84], [6.956, 8.051, 22.162], [1.796, 1.675, 20.165], [7.004, 9.157, 18.748], [0.264, 9.88, 18.07], [4.002, 9.686, 15.9], [3.445, 0.482, 19.813], [10.269, 5.53, 19.841], [1.736, 3.172, 18.461], [3.447, 5.328, 21.97], [6.803, 1.845, 15.649], [8.712, 3.916, 22.454], [8.706, 5.291, 23.921], [3.507, 9.678, 18.087], [3.532, 4.382, 18.261], [8.714, 0.038, 23.931], [5.209, 0.039, 23.934], [5.206, 9.169, 22.461], [1.669, 8.413, 18.269], [3.456, 0.076, 21.977], [3.267, 8.319, 14.634], [10.461, 2.801, 22.172], [3.452, 6.579, 23.555], [1.71, 3.918, 22.458], [0.211, 0.454, 19.797], [10.461, 0.079, 21.973], [10.455, 8.053, 22.165], [5.213, 2.481, 23.981], [1.702, 7.731, 23.985], [8.682, 4.059, 20.383], [8.548, 6.552, 19.522], [5.186, 1.545, 20.04], [3.46, 1.332, 23.561], [5.149, 4.178, 20.317], [3.301, 7.166, 18.668], [6.869, 4.234, 18.276], [1.712, 2.481, 23.988], [5.207, 7.729, 23.983], [5.177, 3.025, 16.389], [5.331, 8.355, 16.69], [6.954, 6.582, 23.55], [0.707, 7.131, 19.304], [6.952, 5.327, 21.966], [5.159, 2.95, 18.442], [8.707, 9.169, 22.457], [10.461, 1.33, 23.561], [2.431, 0.422, 15.707], [10.46, 4.394, 18.27], [5.137, 8.32, 18.642], [6.963, 2.802, 22.167], [8.702, 7.731, 23.982], [6.696, 1.512, 17.989], [1.766, 4.498, 20.243], [1.705, 9.169, 22.458], [3.455, 8.052, 22.171], [5.118, 0.652, 15.24], [3.405, 1.84, 18.241], [1.706, 5.289, 23.932], [8.71, 2.482, 23.988], [5.026, 9.522, 20.334], [10.455, 6.583, 23.555], [1.78, 9.524, 20.229], [8.689, 2.142, 16.289], [7.615, 0.765, 14.116], [1.631, 2.376, 10.201], [8.445, 8.099, 13.343], [0.367, 0.976, 16.305], [8.68, 2.834, 18.344], [6.95, 5.929, 14.851], [3.352, 2.379, 15.32], [0.137, 1.868, 18.367], [1.629, 2.921, 16.448], [1.27, 7.979, 16.279], [4.502, 5.824, 15.939], [8.474, 7.41, 16.885], [5.296, 2.524, 12.086], [10.158, 0.198, 14.472]]}, "structure_after_r2SCAN": {"cell_angstrom": [10.5, 10.5, 29.0], "elements": "O Si O O O Si Si Si Si O O Si O O O O Si O O O O O O Si O Si O O O O O Si O O O O Si O O Si O O Si O Si Si O O O Si Si Si Si O Si Si O Si O O O Si Si O O O O O O O O O O Hf O O O Hf Hf Hf O O O Hf O O O O Hf Hf Hf Hf O Hf Hf O O O O O Hf Hf O O O Hf Hf Hf O O O O O O O Hf O O O O O O O Hf O O Hf Hf Hf O O Hf O O O O Hf O O O O O O Hf O O O Rb Rb Tb Tb O Tb O O O Rb Rb Tb O", "tags": "1001110111111100000110001101011101111010101110000101000111010000011100012222111221212111111121221122212122212222111211122112121221112211221122121111111111111111", "positions_angstrom": [[4.953, 9.662, 11.744], [4.524, 10.298, 5.675], [1.972, 4.996, 6.221], [3.426, 10.529, 9.74], [4.493, 3.31, 10.278], [3.543, 10.398, 11.402], [3.104, 3.962, 6.791], [9.426, 4.147, 12.632], [5.981, 8.903, 10.776], [0.562, 8.123, 10.518], [8.183, 5.088, 13.024], [1.413, 8.079, 14.738], [2.098, 6.626, 12.139], [9.414, 3.948, 10.975], [4.598, 0.019, 7.313], [3.506, 0.895, 5.012], [0.924, 6.164, 6.686], [7.426, 4.479, 6.068], [9.435, 8.549, 8.385], [9.375, 2.756, 13.457], [8.956, 0.656, 12.099], [1.912, 10.171, 6.617], [0.801, 6.593, 8.255], [9.848, 1.529, 6.019], [1.579, 6.444, 14.704], [6.688, 5.231, 13.716], [3.828, 8.836, 5.451], [2.383, 9.362, 11.789], [4.62, 3.964, 6.124], [3.544, 1.32, 12.107], [2.78, 4.343, 13.609], [10.306, 7.447, 9.252], [3.237, 8.404, 7.97], [6.834, 1.691, 10.843], [5.593, 5.206, 12.42], [4.77, 5.872, 9.91], [1.412, 8.098, 11.913], [7.57, 10.186, 7.268], [6.183, 3.772, 14.197], [2.565, 8.672, 6.495], [0.299, 4.91, 12.935], [9.697, 3.078, 6.426], [8.569, 1.29, 13.557], [7.425, 9.55, 10.886], [5.921, 5.929, 11.02], [2.15, 1.126, 5.895], [9.974, 0.565, 7.332], [9.91, 5.659, 6.302], [6.497, 2.114, 6.655], [4.69, 4.418, 9.174], [7.138, 0.727, 6.085], [7.97, 0.586, 10.825], [8.919, 4.444, 6.774], [8.658, 4.427, 8.392], [4.135, 9.626, 8.598], [8.645, 4.937, 9.914], [5.425, 8.908, 9.266], [1.746, 5.527, 13.345], [6.092, 4.233, 8.27], [0.568, 8.357, 13.316], [2.488, 2.455, 6.791], [8.942, 10.105, 8.15], [6.124, 3.7, 6.727], [1.508, 7.546, 6.012], [8.492, 1.073, 5.24], [7.158, 5.09, 10.445], [8.884, 0.494, 9.495], [9.292, 6.413, 9.951], [3.309, 4.565, 8.256], [6.03, 0.002, 5.139], [0.724, 1.404, 5.162], [6.276, 7.442, 11.359], [2.85, 3.561, 22.025], [4.6, 4.677, 22.307], [9.853, 6.088, 21.825], [4.593, 6.048, 23.776], [4.902, 7.342, 19.582], [6.219, 1.046, 19.625], [6.466, 6.092, 19.722], [6.352, 2.094, 23.416], [6.35, 0.838, 21.834], [8.135, 1.632, 19.783], [1.099, 0.798, 23.788], [2.999, 6.241, 19.694], [6.347, 8.812, 22.017], [1.212, 2.388, 19.996], [6.429, 9.871, 18.703], [-0.344, 10.529, 17.936], [3.424, 10.249, 15.789], [2.846, 1.193, 19.652], [9.675, 6.227, 19.682], [1.131, 3.864, 18.285], [2.838, 6.088, 21.825], [6.236, 2.386, 15.643], [8.103, 4.676, 22.31], [8.096, 6.051, 23.777], [2.936, 10.351, 17.932], [2.95, 5.068, 18.104], [8.105, 0.799, 23.786], [4.6, 0.799, 23.79], [4.597, 9.929, 22.317], [1.097, 9.092, 18.145], [2.847, 0.837, 21.833], [2.862, 8.771, 14.574], [9.852, 3.561, 22.027], [2.843, 7.339, 23.41], [1.1, 4.679, 22.313], [-0.379, 1.147, 19.647], [9.852, 0.839, 21.829], [9.846, 8.813, 22.02], [4.604, 3.241, 23.836], [1.092, 8.492, 23.84], [8.089, 4.789, 20.238], [7.964, 7.245, 19.292], [4.568, 2.272, 19.921], [2.851, 2.092, 23.416], [4.552, 4.897, 20.179], [2.716, 7.88, 18.592], [6.272, 4.922, 18.146], [1.103, 3.241, 23.843], [4.598, 8.489, 23.838], [4.703, 3.647, 16.303], [4.822, 9.01, 16.616], [6.345, 7.342, 23.406], [0.116, 7.831, 19.174], [6.343, 6.087, 21.821], [4.576, 3.656, 18.346], [8.098, 9.929, 22.313], [9.852, 2.09, 23.417], [1.842, 0.963, 15.519], [9.878, 5.065, 18.122], [4.559, 9.018, 18.551], [6.354, 3.562, 22.022], [8.093, 8.491, 23.837], [6.122, 2.196, 17.903], [1.166, 5.205, 20.094], [1.096, 9.929, 22.313], [2.845, 8.812, 22.026], [4.6, 1.199, 15.2], [2.836, 2.511, 18.03], [1.097, 6.049, 23.787], [8.101, 3.242, 23.843], [4.413, 10.256, 20.204], [9.846, 7.343, 23.41], [1.195, 10.241, 20.08], [8.133, 2.633, 16.2], [6.967, 1.438, 13.776], [1.694, 2.717, 10.376], [8.32, 8.305, 13.28], [-0.23, 1.575, 16.161], [8.108, 3.522, 18.213], [6.682, 6.488, 14.631], [2.843, 2.946, 15.356], [-0.437, 2.524, 18.206], [1.01, 3.546, 16.301], [0.804, 8.549, 16.164], [4.28, 6.436, 15.766], [7.967, 8.586, 16.767], [5.386, 2.587, 12.154], [9.2, 0.367, 14.697]]}, "notes_on_the_results": {"known_limit": "Where our DFT code holds a lanthanide's 4f shell in the core, it uses pslibrary's PAW files with an added f projector. That projector was set by agreement with VASP, so a repeat in VASP isn't wholly independent. "}, "run_times": ["melt and quench of 2 cells with the learned potential PET-MAD, 64 runs (160 atoms): 2,003 to 4,885 s each on 4 vCPUs (AMD EPYC, Intel Xeon).", "r²SCAN relaxation in our DFT code, 125 runs (160 atoms): 117 to 984 s each on 16 vCPUs (AMD EPYC, Intel Xeon).", "HSE06 single point in our DFT code, 4 runs (160 atoms): 508 to 634 s each on 16 vCPUs (AMD EPYC)."]}